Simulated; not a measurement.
{"formula": "C14H14Cl2CoN4", "space_group": "P2_1", "property": "Bader charges", "method": {"name": "r²SCAN+rVV10, with Bader's analysis of the density", "program": "our DFT code", "known_error": "In our tests on over 100 crystals, our DFT code's and VASP's mean charges of an element differed by 0.01 e in the median, and by about 0.3 e at most, in perchlorates, where our DFT code's match a calculation with all the electrons."}, "notes": ["Sites are numbered by element in the order of the structure's list, and are given only where an element's atoms differ by 0.05 e or more.", "A Bader charge is not an oxidation state: in a salt it's usually smaller, and in an alloy it also counts how the atoms share the space.", "Our own script averages the atoms' charges, and gives any maximum of the density on a bond between two like atoms of a non-metal or metalloid to those atoms.", "The remaining notes are on the crystal's structure and ground state.", "Without a U, the gap in r²SCAN+rVV10 of a compound with moments on an open d shell can be several times too narrow.", "r²SCAN+rVV10 can choose the wrong magnetic order, or give one to a crystal that really has none."], "caution": "The crystal's structure or ground state is in some doubt; see the notes after the results.", "structure": {"cell": {"a": 7.492, "b": 10.869, "c": 8.911, "beta": 96.43}, "sites": [["Co", "2a", 0.1891, -0.001, 0.2993], ["C", "2a", 0.0558, 0.281, 0.7535], ["C", "2a", 0.1438, 0.4798, 0.231], ["C", "2a", 0.1454, 0.5552, 0.964], ["C", "2a", 0.1958, 0.4912, 0.3849], ["C", "2a", 0.1999, 0.2376, 0.8518], ["C", "2a", 0.2094, 0.5614, 0.1297], ["C", "2a", 0.2484, 0.3352, 0.9471], ["C", "2a", 0.2566, 0.9608, 0.6284], ["C", "2a", 0.3112, 0.5847, 0.4392], ["C", "2a", 0.3265, 0.6548, 0.1847], ["C", "2a", 0.3559, 0.8958, 0.7439], ["C", "2a", 0.3764, 0.6676, 0.3392], ["C", "2a", 0.4626, 0.8172, 0.6705], ["C", "2a", 0.4983, 0.7708, 0.3997], ["N", "2a", 0.0172, 0.3974, 0.7875], ["N", "2a", 0.1368, 0.4293, 0.9069], ["N", "2a", 0.2975, 0.924, 0.493], ["N", "2a", 0.4253, 0.8364, 0.5213], ["H", "2a", 0.0223, 0.7353, 0.3394], ["H", "2a", 0.0093, 0.5928, 0.9423], ["H", "2a", 0.053, 0.4063, 0.1907], ["H", "2a", 0.145, 0.4264, 0.4624], ["H", "2a", 0.1584, 0.0326, 0.6335], ["H", "2a", 0.2319, 0.6093, 0.8981], ["H", "2a", 0.2613, 0.1479, 0.8562], ["H", "2a", 0.3489, 0.5937, 0.5599], ["H", "2a", 0.3522, 0.9069, 0.8638], ["H", "2a", 0.3526, 0.3447, 0.0397], ["H", "2a", 0.3764, 0.7199, 0.1067], ["H", "2a", 0.3706, 0.2359, 0.5523], ["H", "2a", 0.4373, 0.2501, 0.2882], ["H", "2a", 0.4809, 0.3371, 0.6885], ["Cl", "2a", 0.0796, 0.1785, 0.3686], ["Cl", "2a", 0.3936, 0.024, 0.137]], "relaxed_in": "r²SCAN+rVV10", "starting_structure": "a measured one from the Crystallography Open Database"}, "values": {"mean_charges_e": {"Co": 1.21, "C": 0.16, "N": -0.85, "H": 0.09, "Cl": -0.69}, "charges_of_unlike_sites_e": {"C1": 0.46, "C2": -0.05, "C3": 0.35, "C4": -0.03, "C5": 0.0, "C6": -0.02, "C7": 0.43, "C8": 0.47, "C9": -0.04, "C10": -0.03, "C11": -0.01, "C12": -0.03, "C13": 0.41, "C14": 0.33, "H1": 0.13, "H2": 0.08, "H3": 0.07, "H4": 0.07, "H5": 0.11, "H6": 0.08, "H7": 0.11, "H8": 0.06, "H9": 0.11, "H10": 0.12, "H11": 0.05, "H12": 0.1, "H13": 0.14, "H14": 0.09}, "mean_basin_volumes_Å3": {"Co": 11.9, "C": 10.2, "N": 11.3, "H": 6.2, "Cl": 33.8}}, "ground_state": {"method": "r²SCAN+rVV10", "program": "our DFT code", "energy_above_hull_meV_per_atom": 234, "magnetic_order": "ferromagnetic", "kind_of_order_is_decided_in_this_method": false}, "notes_on_the_results": {"notes": ["The remaining notes are on the crystal's structure and ground state.", "The magnetic order is undecided, since the lowest states are too close to rank with confidence. The spins lie 7.3 Å or more apart and hardly couple, so they would be paramagnetic at all but the lowest temperatures."]}, "run_times": {"this_property": ["Our DFT code, r²SCAN+rVV10 single point with Bader charges (70 atoms, 60 k-points, spin-polarised): 3.4 min on 16 vCPUs (AMD EPYC)."]}}